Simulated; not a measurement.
{"formula": "LaPd10Pt2", "space_group": "Fmmm", "property": "optical response and colour of a metal", "method": {"name": "r²SCAN", "program": "dft", "known_error": "In our tests on 21 metals, its reflectance near 633 nm missed the measured one by 4 percentage points in the median, but by 19 to 28 in copper, TiN and AuAl₂, and in an earlier test by 38 in VN."}, "notes": ["The spectrum is that of independent particles, without local fields or spin–orbit coupling. The free electrons' damping isn't calculated, but taken as 0.1 eV. The transitions between bands are smeared by 0.1 eV, and their lifetimes, which would smooth peaks and dips, are left out.", "A reflectance is a flat surface's at normal incidence, and the colour is that of its mirror reflection in daylight. They and ε are means over polarisations. The film is free-standing and has that mean ε, and the sunlight is AM1.5G. The sphere is far smaller than the wavelength, and a value for a range is a mean over photon energy.", "r²SCAN misplaces the f levels of La, so the transitions from or to them are unreliable.", "The lowest plasmon is taken as the first energy at which ε₁ rises through zero with an ε₂ under 2, or under 5 if that zero is sharp. The strongest peak of energy loss can lie far higher. Over 8 eV ε₁ often grazes zero, so the plasmon can be many eV wide, and another zero could have counted. Its energy hasn't been tested against measurement."], "structure": {"cell": {"a": 5.268, "b": 12.817, "c": 12.846}, "sites": [["La", "4a", 0, 0, 0], ["Pd", "8e", 0.25, 0.25, 0], ["Pd", "16m", 0, 0.1106, 0.3897], ["Pd", "16m", 0, 0.175, 0.1748], ["Pt", "8d", 0.25, 0, 0.25]], "relaxed_in": "r²SCAN", "starting_structure": "a calculated one from the Alexandria database"}, "values": {"unscreened_plasma_energy_of_free_electrons_eV": 3.4, "least_unscreened_plasma_energy_over_polarisations_eV": 2.89, "polarisation_of_plasmon_and_onset": "along a", "lowest_plasmon_eV": 8.38, "interband_onset_eV": null, "reflectance_percent": {"450 nm": 58, "550 nm": 59, "633 nm": 61, "650 nm": 62}, "permittivity_at_633_nm": {"ε1": -6.8, "ε2": 19}, "interband_ε2": {"0.5 eV": 123, "0.75 eV": 71, "1 eV": 48, "1.25 eV": 35, "1.5 eV": 28, "2 eV": 19, "3 eV": 13, "5 eV": 5.4}, "plasmonic_quality_−ε1/ε2_at_633_nm": 0.35, "colour_CIELAB": {"L*": 81, "a*": 0, "b*": 1, "C*": 2}, "sunlight_absorbed_by_an_opaque_piece_percent": 33, "daylight_through_a_10_nm_film_percent": 23, "width_of_hyperbolic_range_eV": 0.0, "absorption_of_a_small_sphere_in_water_um2_per_um3": {"400 to 700 nm": 16, "700 to 1350 nm": 4.1}, "mean_interband_ε2_from_800_to_2500_nm": 54}, "ground_state": {"method": "r²SCAN", "program": "dft", "energy_above_hull_meV_per_atom": 38, "magnetic_order": "none"}, "notes_on_the_results": {"notes": ["The free electrons' plasma energy is 3.40 eV (4.2 along a, 3.0 along b and 2.9 along c). The plasmon is given for light polarised along a, where the crystal conducts best. With the transitions between bands, the lowest plasmon lies at 8.38 eV, where that polarisation's ε₁ rises through zero and ε₂, with the free electrons' part, is 1.3.", "For light polarised along a, the ε₂ of the transitions between bands is already over 1 at 0.3 eV, the lowest energy that is looked at, so no onset is given. A clear window, in which it stays under 1 just above the plasmon, is looked for only where the plasmon lies under 5 eV.", "At 633 nm, depending on the polarisation, it reflects 64% along a, 61% along b and 58% along c, a contrast of 6 points.", "The absorption of a small sphere of it in water has no strong, clear peak between 0.5 and 5 eV, but rises to 98 μm² per μm³ by 5 eV. The sphere's plasmon needs ε₁ near −3.5 and a small ε₂."]}, "run_times": {"this_property": ["r²SCAN single point with independent-particle optics (13 atoms, 375 k-points, 253 bands, k·p interpolation between the k-points): 6.1 min on 4 vCPUs (Intel Xeon)."]}}